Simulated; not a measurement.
{"formula": "Ba2Ca2Sb2S", "space_group": "I4/mmm", "property": "band gap under pressure", "method": {"name": "r²SCAN+rVV10, from cells of slightly less and more volume with the shape and atoms relaxed, at 0 K", "program": "dft", "known_error": "In our tests of r²SCAN on nine mostly stiff crystals without moments, the gap's dE/d ln V was on average 1.0 eV from the measured one and its dE/dP 7 meV per GPa, though a soft crystal's error per GPa can be many times that."}, "notes": ["The slopes leave out spin–orbit coupling, which can change them.", "The remaining notes are on the crystal's structure and ground state.", "Without spin–orbit coupling, a narrow gap in r²SCAN+rVV10 of a compound of Sb, Te, Hg or Tl can be too wide as well as too narrow.", "With spin–orbit coupling a gap in r²SCAN+rVV10 is usually too narrow, so it needn't be nearer the real one than the gap without."], "structure": {"cell": {"a": 5.221, "c": 17.949}, "sites": [["Ba", "4e", 0, 0, 0.1742], ["Ca", "4c", 0, 0.5, 0], ["Sb", "4e", 0, 0, 0.3738], ["S", "2a", 0, 0, 0]], "relaxed_in": "r²SCAN+rVV10", "starting_structure": "a calculated one from the Alexandria database"}, "values": {"gap_slope_with_pressure_meV_per_GPa": -48.3, "gap_slope_with_log_volume_eV": 1.88, "least_direct_gap_slope_with_log_volume_eV": 1.88, "hydrostatic_bulk_modulus_GPa": 38.9}, "ground_state": {"method": "r²SCAN+rVV10", "program": "dft", "energy_above_hull_meV_per_atom": 0, "band_gap_eV": 0.85, "band_gap_with_spin_orbit_eV": 0.66, "magnetic_order": "none"}, "notes_on_the_results": {"notes": ["With 2% less and more volume (steps of 0.02 in ln V), and the shape and atoms relaxed, the pressure changes by +0.81 and −0.75 GPa, which is a bulk modulus of 38.9 GPa. Each 1% of volume changes a by 0.32% and c by 0.37%.", "The r²SCAN+rVV10 gap changes by −39 meV when squeezed and by +36 meV when stretched, so dE/d ln V is 1.88 eV and dE/dP is −48.3 meV per GPa.", "The gap stays direct, so the least direct gap has nearly the same slope."]}, "run_times": {"this_property": ["r²SCAN+rVV10 relaxation in a fixed cell, 5 runs (7 atoms, 147 k-points): from 6 s (1 step) to 10 s (4 steps) on 16 vCPUs (AMD EPYC), summing to 38 s.", "r²SCAN+rVV10 single point with band energies, 3 runs (7 atoms, 100 k-points, bands at 18 k-points): 9 to 12 s each on 4 vCPUs (AMD EPYC), summing to 33 s.", "Together these used 12 vCPU-minutes."]}}